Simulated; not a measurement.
{"formula": "LiGdF4", "space_group": "I4_1/a", "property": "relaxed structure and ground state", "method": {"name": "optB88-vdW", "program": "VASP 6.6.1", "in_general": "The crystal is relaxed with density functional theory in VASP, a plane-wave PAW code, using optB88-vdW, a nonlocal van der Waals functional, with spin. DFT starts from a learned potential's guess (PET-MAD or PET-OMat) where that lies near the starting structure, and from the starting structure too where the guess goes far. A few collinear magnetic orders are tried wherever a moment survives, and the relaxation keeps the starting symmetry unless such an order lowers it. All this is at 0 K, for perfectly ordered crystals, without zero-point energy, spin–orbit coupling or a Hubbard U. VASP gives the energies, forces and stresses, and our own optimiser moves the atoms and the cell, with the stress corrected for the finite cutoff."}, "caution": "Some of these results are doubtful; see the notes after them.", "values": {"volume_Å3_per_atom": 12.54, "density_g_per_cm3": 5.3, "formation_energy_eV_per_atom": -3.938, "band_gap_eV": 4.65, "least_direct_gap_eV": 4.95, "magnetic_order": "ferromagnetic", "net_spin_moment_μB_per_formula_unit": 7.0, "largest_atomic_spin_moment_μB": 6.83}, "structure": {"origin_choice": 2, "cell": {"a": 5.228, "c": 11.012}, "sites": [["Li", "4a", 0, 0.25, 0.125], ["Gd", "4b", 0, 0.25, 0.625], ["F", "16f", 0.1609, 0.0275, 0.7945]], "relaxed_in": "optB88-vdW", "starting_structure": "a calculated one, made by putting other elements into a structure from the Materials Project or the Crystallography Open Database and relaxing it with the learned potential PET-OMat", "before_relaxation": {"space_group": "I4_1/a", "origin_choice": 2, "cell": {"a": 5.285, "c": 11.048}, "sites": [["Li", "4a", 0, 0.25, 0.125], ["Gd", "4b", 0, 0.25, 0.625], ["F", "16f", 0.1624, 0.0298, 0.7948]]}}, "notes_on_the_results": {"notes": ["Relaxed LiGdF₄: space group I4_1/a, 12 atoms in the primitive cell, 12.54 Å³ per atom, 5.30 g/cm³", "Neighbours: Li has 4 F at 1.90 Å [LiF₄ tetrahedron, angles 103 to 124°]. Gd has 8 F (4 at 2.30 and 4 at 2.35 Å) [GdF₈ triangular dodecahedron]. F has 1 Li at 1.90 Å and 2 Gd at 2.30 and 2.35 Å. The shortest Li–Gd distance is 3.70 Å, Li–Li 3.80 Å and Gd–Gd 3.80 Å.", "Formation energy: −3.938 eV per atom, from bcc Li (space group Im-3m), hcp Gd (space group P6_3/mmc, antiferromagnetic in optB88-vdW, unlike the real metal) and F₂ molecules.", "Magnetism: undecided, since the lowest states are too close to rank with confidence. One has opposed spins and no net moment, and the results here are for another, which is ferromagnetic, with a net moment of 7.00 μB per formula unit (μ₀M = 1.084 T). The moments within atomic spheres, whose radii are about 0.4 of each atom's shortest bond and so grow with it, are Gd 6.83 μB.", "No state is clearly lower than this one, of those found from six collinear starts. On the structure relaxed from parallel spins, rougher runs with fewer k-points give the states these energies in meV per Gd, by the share of Gd–Gd pairs that are opposed: half at 3.80 Å and all at 5.23 Å, −9.9; 3/4 at 3.80 Å and half at 5.23 Å, −5.8; 1/4 at 3.80 Å and half at 5.23 Å, −5.5; all at 3.80 Å and none at 5.23 Å, −0.6; parallel, 0. With the full k-points, and relaxed only where that promised a gain, the best other state lies 0.5 meV per Gd lower. That is within these runs' error, and here parallel spins are shown. The list leaves out further states, from −0.2 up.", "Band gap (optB88-vdW): 4.65 eV, from the top of the valence bands at a point near k = (0.21, 0.21, 1) in the majority spin to the bottom of the conduction bands at a point near k = (0.45, 0.16, 0) in the other. The least direct gap within one spin is 4.95 eV, at the zone-boundary point k = (0, 0, 1). Here k is in the reciprocal axes of the conventional cell."]}, "run_times": {"this_calculation": ["VASP, optB88-vdW single point, 5 runs (12 atoms, spin-polarised): from 33 s (32 k-points, light settings) to 2.4 min (128 k-points) on 16 vCPUs (AMD EPYC), summing to 4.9 min.", "VASP, optB88-vdW single point, 6 runs (24 atoms, spin-polarised): from 1.7 min (16 k-points, light settings) to 10 min (64 k-points) on 32 vCPUs, summing to 32 min.", "The learned potential PET-OMat, finite-difference Hessian to precondition DFT's relaxation (12 atoms): 10 s on 4 vCPUs (AMD EPYC).", "VASP, optB88-vdW relaxation (12 atoms, 32 k-points, spin-polarised, 3 steps): 2.9 min on 16 vCPUs (AMD EPYC).", "VASP, optB88-vdW single point with band energies (12 atoms, 128 k-points, bands at 123 k-points, spin-polarised): 6.9 min on 16 vCPUs (AMD EPYC).", "Together these used 21 vCPU-hours."]}}